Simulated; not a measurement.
{"formula": "CaPdP2O7", "space_group": "Imma", "property": "point defect", "of": {"defect": "Pd vacancy"}, "method": {"name": "r²SCAN supercell at one k-point, searched from several starting structures in PBEsol, corrected for its size, and set against HSE06's band edges", "program": "VASP 6.6.1, with our DFT code for the band edges and the permittivity, and pydefect 0.10.1 for the correction"}, "notes": ["Charges from +2 to −2 were calculated, in a supercell of 110 atoms whose images lie 11.5 Å apart. There, at one mean-value k-point, away from Γ, VASP relaxed 22 defect structures with PBEsol, and then, with r²SCAN, the best at each charge that the defect held. A relaxation stops, often at its first step in the second functional, once it is predicted to gain under 4 meV more in the first or 8 meV in the second, and that gain is counted. One that runs out of steps may have up to 50 meV left. The size correction (after Kumagai and Oba) uses a static permittivity of 6.6 to 15.7 by axis.", "At a charge of 0 or above, the vacancy's holes can bond the anions around it in many ways. So further starting structures brought those anions together, or moved one towards the empty site. The most promising new structures, if any, were also relaxed in r²SCAN, and count where it finds them clearly lower. A still lower one isn't ruled out."], "caution": "Some of these results are doubtful; see the notes after them.", "structure": {"cell": {"a": 5.873, "b": 12.963, "c": 7.26}, "sites": [["Ca", "4a", 0, 0, 0], ["Pd", "4c", 0.25, 0.25, 0.25], ["P", "8h", 0, 0.1398, 0.5616], ["O", "4e", 0, 0.25, 0.6632], ["O", "8h", 0, 0.0574, 0.7031], ["O", "16j", 0.2192, 0.1374, 0.4434]], "relaxed_in": "r²SCAN", "starting_structure": "a calculated one from the Materials Cloud three-dimensional crystals database, as copied in the data set Massive Atomic Diversity"}, "values": {"host_band_gap_eV": 2.37, "stable_charges": [-1, -2], "further_charges_may_be_stable": true, "transition_levels": [{"charges": "-1/-2", "above_valence_band_eV": null, "below_conduction_band_eV": null}], "formation_energy_with_fermi_level_at_valence_band_top_eV": {"-1": null, "-2": 3.33}, "formation_energy_with_fermi_level_in_mid_gap_eV": 0.96, "growth_for_these_energies": {"favours_the_defect": "most", "chemical_potentials_from_elements_at_0_K_eV": {"Pd": -0.22}, "in_equilibrium_with": ["O₂ gas at 1000 K and 1 bar", "solid CaP₂O₆"]}, "opposite_growth": {"chemical_potentials_from_elements_at_0_K_eV": {"Pd": 0.0}, "in_equilibrium_with": ["elemental Pd"], "adds_to_formation_energy_eV": 0.22}}, "ground_state": {"method": "r²SCAN", "program": "our DFT code", "energy_above_hull_meV_per_atom": 0, "magnetic_order": "none"}, "notes_on_the_results": {"notes": ["Aligned by the mean electrostatic potential, HSE06's valence-band top lies 0.99 eV below r²SCAN's, and its conduction-band bottom 0.66 eV above r²SCAN's, whose gap is 0.72 eV with the supercell's settings. Unless it is said below, a deep level stays put while those edges move, so its depth changes by that edge's shift.", "The level (−1/−2) isn't settled: at a charge of −1, no state was found that holds its hole, but with a calculated band mass of 0.87 free-electron masses that would be bound too tightly for a hydrogen-like model. It isn't known whether the defect can turn positive.", "At a charge of −2, its 4 nearest O (at first 2.03 Å away) move about 0.2 Å outwards.", "These further numbers aren't settled. With a calculated band mass of 0.87 free-electron masses, a hydrogen-like model would bind the hole at a charge of −1 by roughly 0.58 eV, though it doesn't hold for so tight an orbit.", "Whether a charge more positive than −1 is stable isn't known, since that turns on an energy that this method can't give.", "These numbers aren't settled, and are only for information. With the Fermi level at the valence-band top, the formation energy came out at 7.52 eV at a charge of +2, 2.94 eV or less at 0 and 3.08 eV or less at −1. A bound isn't a run's energy, but that of the next charge with a weakly bound carrier added.", "O₂ is taken as no richer than at 1000 K and 1 bar, and all else is at 0 K. With the Fermi level less than 0.71 eV below the conduction-band bottom its energy is below zero, so it would form until it had pushed the Fermi level back.", "The remaining notes are on the crystal's structure and ground state.", "In our tests on compounds of Rh, Ir, Pd, Pt or Au with oxygen or a halogen, so narrow a gap in r²SCAN was typically 45 to 65% narrower than HSE06's, which may itself be too wide."], "on_the_method": {"known_error": "This sort of defect wasn't checked systematically, but donors' levels deeper than 0.1 eV were 0.4 eV from measured ones on average, and anion vacancies' 0.6 eV; formation energies were 0.5 eV off for Schottky and Frenkel pairs, nearly all in halides, and a like calculation of neutral oxygen vacancies was 0.8 eV off."}}, "run_times": {"this_property": ["Our DFT code, r²SCAN single point (22 atoms, 32 k-points): 9 s on 4 vCPUs (AMD EPYC).", "Our DFT code, HSE06 single point with band energies (22 atoms, 75 k-points, bands at 2 k-points): 2.6 min on 16 vCPUs (AMD EPYC).", "Our DFT code, r²SCAN single point with band energies (22 atoms, 75 k-points, bands at 4 k-points): 14 s on 4 vCPUs (AMD EPYC).", "Our DFT code, r²SCAN DFPT Γ-point phonons, permittivity and Born charges with their ground state (22 atoms, 135 k-points, further k-points of its own for the field's response): 3.1 min on 16 vCPUs (AMD EPYC).", "pydefect, finite-size charge corrections, 19 runs: 2 to 3 s each on 4 vCPUs, summing to 43 s.", "Its runs, timed or not, include those on the perfect crystal, and any on an element, but not those behind its hull of competing phases."]}}